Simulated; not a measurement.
{"formula": "Ba5Mg4Ag4", "space_group": "I4/m", "property": "orbital make-up of the electronic states", "method": {"name": "r²SCAN, with Löwdin's projections of the states", "program": "our DFT code", "known_error": "In our tests on 61 crystals, our DFT code and VASP agreed within 0.05 eV on a centre and 1 point on a share nine times in ten, but another choice of orbitals often changes a share by 10 to 60% of itself, and typically moves a centre by 0.1 eV, or by 0.3 for an early metal's d and 0.7 for a metal's p."}, "notes": ["Our DFT code projects the states on free atoms' orbitals, made orthogonal by Löwdin's method, and our own script averages over energy, so counts and shares are approximate.", "A shell's centre is the mean energy of the middle 80% of its filled states, over all its element's atoms, and its marks are the means around their 10% and 90% points. Its count includes its share of the bonds, so a formally empty shell has one too.", "Energies are from the Fermi level, and states are counted down to −12 eV, or −17 for Ba 5p. A shell may have gaps between its marks, so its centre is a mean and needn't be a level. Weight in a distant band can pull a mark far out, and the centre too.", "Densities of states are of both spins, and are converged to about 5%, except beside narrow peaks and in dips. Those at the Fermi level are averaged over about 0.1 eV, so beside a steep edge they take in its tail.", "The empty d shell of Ba is projected on for the shares, and not for the counts.", "The d shell of Ba is wide enough to take in part of the neighbours' states, so its weight at the Fermi level can be too high.", "These states are calculated without spin–orbit coupling, which would split Ba 5p."], "caution": "Some of these results are doubtful; see the notes after them.", "values": {"filled_shells": {"Ba 5p": {"electrons_per_atom": 6.0, "centre_eV": -14.37, "lower_mark_eV": -14.7, "upper_mark_eV": -14.2}, "Ag 4d": {"electrons_per_atom": 9.9, "centre_eV": -4.92, "lower_mark_eV": -5.1, "upper_mark_eV": -4.8}}, "states_at_the_fermi_level_per_eV_per_atom": 0.78, "mean_states_per_eV_per_atom_in_ranges_from_the_fermi_level": {"−1.5 to 0 eV": 0.52, "−0.3 to 0 eV": 0.66, "0 to 0.3 eV": 0.74, "0 to 1.5 eV": 0.88}, "shares_at_the_fermi_level_percent": {"Ba 5d": 56, "Ag 4d": 1, "the rest": 43}, "states_at_the_fermi_level_per_eV_per_atom_of_its_element": {"Ba 5d": 1.12, "Ag 4d": 0.035}}, "structure": {"cell": {"a": 13.175, "c": 4.893}, "sites": [["Ba", "2a", 0, 0, 0], ["Ba", "8h", 0.2932, 0.3676, 0], ["Mg", "8h", 0.0976, 0.5666, 0], ["Ag", "8h", 0.051, 0.2771, 0]], "relaxed_in": "r²SCAN", "starting_structure": "a calculated one from the Alexandria database"}, "ground_state": {"method": "r²SCAN", "program": "our DFT code", "energy_above_hull_meV_per_atom": 34, "magnetic_order": "none"}, "notes_on_the_results": {"notes": ["Within 1.5 eV of the Fermi level the density of states, per eV and atom and averaged over about 0.1 eV, is highest (1.12) at +1.05 eV. Within 1.5 eV of the Fermi level it is lowest (0.31) at −1.25 eV.", "The rest of the states lies in shells that aren't named, such as most elements' outer s, or in no orbital, as between the atoms. At the Fermi level it is so large that the named shells are a poor description. Most metals' empty p shells aren't projected on, so their neighbours' counts and shares take in part of that weight."]}, "run_times": {"this_property": ["Our DFT code, r²SCAN single point with density of states, 2 runs (13 atoms, 8×8×8 k-mesh, 14×14×14 k-mesh for the density of states): 88 s to 1.7 min each on 16 vCPUs (AMD EPYC).", "Of these, the runs added for the analysis of the shells (methods run: r²SCAN) used 27 vCPU-minutes.", "Of these, the runs added for the analysis of the Fermi level (methods run: r²SCAN) used 23 vCPU-minutes.", "A calculation may also rest on runs that weren't added for it."]}}